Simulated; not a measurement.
{"formula": "LaBiCu2O2S2", "space_group": "P4mm", "property": "point defect", "of": {"defect": "interstitial H"}, "method": {"name": "HSE06 supercell at one k-point, with the atoms held where r²SCAN left them after a search in PBEsol, and corrected for its size", "program": "VASP 6.6.1, with our DFT code for the band gap and the permittivities, and pydefect 0.10.1 for the correction", "known_error": "Hydrogen's levels were 0.09 eV from measured ones on average in eight semiconductors."}, "notes": ["Charges from +1 to −1 were calculated, in a supercell of 64 atoms whose images lie 11.1 Å apart. There, at one mean-value k-point, away from Γ, VASP relaxed twelve defect structures with PBEsol, and then, with r²SCAN, the best at each charge that the defect held. A relaxation stops, often at its first step in the second functional, once it is predicted to gain under 4 meV more in the first or 8 meV in the second, and that gain is counted. One that runs out of steps may have up to 50 meV left. The size correction (after Kumagai and Oba) uses a static permittivity of 22 to 44 by axis.", "Only its likeliest places were calculated, so a lower one may have been missed. Only the nearest neighbours are listed, so longer bonds may be left out.", "A shallow level's depth isn't the hybrid's own, since the model takes its mass and permittivity from the study in r²SCAN.", "The remaining notes are on the crystal's structure and ground state.", "r²SCAN binds monovalent Cu in oxides too weakly against divalent Cu and the metal, by about 0.1 eV for each Cu atom in our test against measurement. So it makes Cu₂O unstable against CuO and Cu, though the real one is stable.", "The ground state's two gaps alone don't show whether spin–orbit coupling has inverted the bands.", "r²SCAN puts Cu's and Ag's filled d levels too high, so such a compound's gap is typically 0.6 to 1.1 eV too narrow, and can close.", "With spin–orbit coupling a gap in r²SCAN is usually too narrow, unless the bands are inverted, so it needn't be nearer the real one than the gap without."], "caution": "Some of these results are doubtful; see the notes after them.", "structure": {"cell": {"a": 3.924, "c": 8.579}, "sites": [["La", "1a", 0, 0, 0], ["Bi", "1b", 0.5, 0.5, 0.2965], ["Cu", "2c", 0.5, 0, 0.6567], ["O", "2c", 0.5, 0, 0.1614], ["S", "1a", 0, 0, 0.5071], ["S", "1b", 0.5, 0.5, 0.8286]], "relaxed_in": "r²SCAN", "starting_structure": "a calculated one from the Open Quantum Materials Database"}, "values": {"host_band_gap_eV": 1.42, "stable_charges": [1, 0], "transition_levels": [{"charges": "+1/0", "above_valence_band_eV": 1.42, "below_conduction_band_eV": 0.0, "kind": "shallow donor"}]}, "ground_state": {"method": "r²SCAN", "program": "our DFT code", "energy_above_hull_meV_per_atom": 2, "magnetic_order": "none"}, "notes_on_the_results": {"notes": ["VASP then ran HSE06 on four of the defect's structures and on the perfect cell, with the atoms held. Those are the states that were stable in r²SCAN or might become so, and the hybrid hasn't tested any other charge. The valence-band top is the perfect cell's highest level, moved by r²SCAN's step from its k-point to the true top, and the gap of 1.4 eV is HSE06's by our DFT code. These values leave out spin–orbit coupling, which narrows the ground state's gap by 0.22 eV.", "As the Fermi level rises through the gap, the defect's charge goes from +1 to 0. (+1/0) is shallow: no deeper state of its electron was found, and a hydrogen-like model with a calculated band mass of 0.3 free-electron masses binds it by under 0.01 eV. No negative state was found to be stable in the gap (though the crossing (+1/−1) lies only 0.17 eV inside the conduction band).", "Counting from the valence-band top, the study from r²SCAN's energies, in the same gap, has (+1/0) shallow, under 0.01 eV from the conduction-band bottom by a hydrogen-like model.", "At a charge of +1, it has 1 O at 0.98 Å.", "These further numbers aren't settled. Another state at a charge of 0 isn't counted, since some of the charge is in a band. If it is counted, then by HSE06's own states, at +1, 0 and −1, (+1/0) lies 0.44 eV inside the conduction band. The energy of so spread an electron depends on the cell. At its one k-point, the perfect crystal's lowest empty level lies 0.61 eV above the conduction-band bottom, and the electron gains up to 0.12 eV by exchange with itself."]}, "run_times": {"this_property": ["Our DFT code, r²SCAN single point, 2 runs (8 atoms): 11 s (64 k-points) and 16 s (294 k-points) on 4 vCPUs (Intel Xeon).", "Our DFT code, HSE06 single point (8 atoms, 128 k-points): 41 s on 16 vCPUs (Intel Xeon).", "Our DFT code, r²SCAN single point with band energies (8 atoms, 128 k-points, bands at 4 k-points): 11 s on 4 vCPUs (Intel Xeon).", "Our DFT code, r²SCAN DFPT Γ-point phonons, permittivity and Born charges with their ground state (8 atoms, 294 k-points, further k-points of its own for the field's response): 53 s on 16 vCPUs (AMD EPYC).", "pydefect, finite-size charge corrections, 14 runs: 2 to 3 s each on 4 vCPUs, summing to 32 s.", "Its runs, timed or not, include those on the perfect crystal, and the semilocal search for the defect's structures."]}}